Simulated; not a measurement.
{"formula": "AlAs", "space_group": "F-43m", "property": "the optical frequencies, with the atoms that move in each", "method": {"name": "lattice dynamics at Γ, starting from the crystal as relaxed in RPBE", "program": "our DFT code", "run_in": "RPBE", "as_run": ["Our DFT code calculated the vibrations at Γ by perturbation theory in RPBE, for the relaxed crystal."], "in_general": "The harmonic frequencies at the zone centre of the primitive cell are calculated in the ground state's own method and magnetic order, for a metal or an insulator. They leave out the longitudinal shift, anharmonicity and the rest of the zone, so they can't show that a crystal is stable. Against 15 or more crystals' measurements, r²SCAN's and HSE06's highest frequency was typically 2 or 3% off, more if soft. Our DFT code gives the force constants, or VASP the forces on displaced atoms, from which our own scripts take them. The scripts impose the crystal's symmetry and the acoustic sum rule, and find the modes."}, "notes": ["Our DFT code calculated the vibrations at Γ by perturbation theory in RPBE, for the relaxed crystal."], "structure": {"cell": {"a": 5.772}, "sites": [["Al", "4a", 0, 0, 0], ["As", "4c", 0.25, 0.25, 0.25]], "relaxed_in": "RPBE", "starting_structure": "a measured one from the Crystallography Open Database"}, "values": {"lowest_optical_vibration_at_Γ_in_cm⁻¹": 340, "highest_vibration_at_Γ_without_the_longitudinal_shift_in_cm⁻¹": 340}, "notes_on_the_results": {"notes": ["Optical vibrations at Γ in cm⁻¹: 340 (×3). Its kinetic energy is 74% Al and 26% As. In a polar crystal these are the transverse frequencies.", "Each element's frequency in cm⁻¹, if one of its atoms moved in every primitive cell, all in step, with the other atoms held, as a root mean square over sites and directions: Al 292 and As 175. The root mean square of all the frequencies at Γ, with the three acoustic ones as zero, is 240 cm⁻¹."]}, "run_times": {"this_calculation": ["Our DFT code, RPBE DFPT Γ-point phonons with their ground state (2 atoms, 7×7×7 k-mesh): 3 s on 4 vCPUs (Intel Xeon)."]}}